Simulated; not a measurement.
{"formula": "AgScS2", "space_group": "C2/m", "property": "electric field gradients and quadrupole couplings", "method": {"name": "r²SCAN", "program": "dft", "known_error": "In our tests on 74 crystals, 83 quadrupole couplings of various elements lay typically 10% from the measured ones, and within 25% four times in five, though small ones can be far off."}, "notes": ["The gradients are for atoms at rest. Vzz is the tensor's principal value of largest size. A coupling is the size of eQVzz/h, for the isotope's tabulated quadrupole moment Q (Stone, IAEA, INDC(NDS)-0833, 2021). A site's number counts its element's sites in the structure's order.", "The remaining notes are on the crystal's structure and ground state.", "r²SCAN puts Cu's and Ag's filled d levels too high, so such a compound's gap is typically 0.6 to 1.1 eV too narrow, and can close."], "caution": "Some of these results are doubtful; see the notes after them.", "values": {"sites": {"Ag": {"Vzz_1e21_V_per_m2": 11.9, "asymmetry": 0.8}, "Sc": {"Vzz_1e21_V_per_m2": 0.23, "asymmetry": 0.5, "Vzz_axis": "at 48° to its shortest bond (to S)", "isotope": "45Sc", "quadrupole_coupling_size_MHz": 1.23, "highest_NQR_line_MHz": 0.257}, "S1": {"Vzz_1e21_V_per_m2": 4.68, "asymmetry": 0.37, "isotope": "33S", "quadrupole_coupling_size_MHz": 7.85, "highest_NQR_line_MHz": 4.01}, "S2": {"Vzz_1e21_V_per_m2": -3.9, "asymmetry": 0.21, "isotope": "33S", "quadrupole_coupling_size_MHz": 6.55, "highest_NQR_line_MHz": 3.3}}}, "structure": {"cell": {"a": 14.095, "b": 3.744, "c": 6.524, "beta": 101.1}, "sites": [["Ag", "4i", 0.0263, 0, 0.2338], ["Sc", "4i", 0.2538, 0, 0.2495], ["S", "4i", 0.1476, 0, 0.8785], ["S", "4i", 0.3521, 0, 0.6253]], "relaxed_in": "r²SCAN", "starting_structure": "a calculated one from the Alexandria database"}, "ground_state": {"method": "r²SCAN", "program": "dft", "energy_above_hull_meV_per_atom": 0, "magnetic_order": "none"}, "notes_on_the_results": {"notes": ["Where the asymmetry is near 1, Vzz's sign and axis say little."]}, "run_times": {"this_property": ["r²SCAN single point with electric field gradients (8 atoms, 240 k-points): 11 s on 4 vCPUs (AMD EPYC)."]}}